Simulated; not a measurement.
{"formula": "ZnIn2CrCl6", "space_group": "Cm", "property": "orbital make-up of the electronic states", "method": {"name": "r²SCAN+U+rVV10 (U = 1 eV on Cr), with Löwdin's projections of the states", "program": "our DFT code", "known_error": "In our tests on eleven compounds of Cr to Ni, VASP's U, which acts on other orbitals than our DFT code's, gave the d states 1 to 9 points more of the valence edge, in one made the lowest empty state another band's, and moved the d states' centre up by up to 0.4 eV and the anion's p down by up to 0.6 in the five where those were compared, while another choice of orbitals often changes a share by 10 to 60% of itself."}, "notes": ["Our DFT code projects the states on free atoms' orbitals, made orthogonal by Löwdin's method, and our own script averages over energy, so counts and shares are approximate.", "A shell's centre is the mean energy of the middle 80% of its filled states, over all its element's atoms, and its marks are the means around their 10% and 90% points. Its count includes its share of the bonds, so a formally empty shell has one too.", "In our tests against measurement (in arXiv:1505.05245 and arXiv:2007.11150), r²SCAN put the d states of Zn and Cd 1.6 to 3.2 eV too high.", "Energies are from the valence-band top, and states are counted down to −17 eV. A shell may have gaps between its marks, so its centre is a mean and needn't be a level. Weight in a distant band can pull a mark far out, and the centre too.", "The U lowers the filled states of the shell that it acts on and raises the empty ones, so these figures depend on its size.", "The shares of the highest filled and the lowest empty state are means over any states that are degenerate with them. Those within 0.3 eV can differ, since a flatter band nearby can outweigh that state.", "The rest of the states lies in shells that aren't named, such as most elements' outer s, or in no orbital, as between the atoms. Most metals' empty p shells aren't projected on, so their neighbours' counts and shares take in part of that weight.", "These states are calculated without spin–orbit coupling, which would split In 5p.", "The remaining notes are on the crystal's structure and ground state.", "In our tests on five chlorides and bromides, the gap in r²SCAN with a U was up to 1.5 eV too narrow.", "r²SCAN+U+rVV10 can choose the wrong magnetic order, or give one to a crystal that really has none."], "caution": "The crystal's structure or ground state is in some doubt; see the notes after the results.", "values": {"filled_shells": {"Zn 3d": {"electrons_per_atom": 10.0, "centre_eV": -7.09, "lower_mark_eV": -7.3, "upper_mark_eV": -5.7}, "In 5s": {"electrons_per_atom": 1.9, "centre_eV": -2.43, "lower_mark_eV": -5.1, "upper_mark_eV": -0.8}, "In 5p": {"electrons_per_atom": 0.8, "centre_eV": null, "lower_mark_eV": null, "upper_mark_eV": -1.3}, "Cr 3d": {"electrons_per_atom": 4.6, "centre_eV": -1.7, "lower_mark_eV": -4.6, "upper_mark_eV": -0.1}, "Cl 3p": {"electrons_per_atom": 5.5, "centre_eV": -3.43, "lower_mark_eV": -5.4, "upper_mark_eV": -1.9}}, "shares_within_0.3_eV_of_the_valence_band_top_percent": {"Cr 3d": 70, "Cl 3p": 21, "In 5s": 1, "the rest": 7}, "shares_within_0.3_eV_of_the_conduction_band_bottom_percent": {"Cr 3d": 67, "Cl 3p": 21, "In 5p": 1, "the rest": 11}, "shares_of_the_highest_filled_state_percent": {"Cr 3d": 69, "Cl 3p": 22, "In 5s": 1, "the rest": 7}, "shares_of_the_lowest_empty_state_percent": {"Cr 3d": 67, "Cl 3p": 18, "In 5p": 2, "the rest": 13}}, "structure": {"cell": {"a": 11.753, "b": 6.917, "c": 8.178, "beta": 127.94}, "sites": [["Zn", "2a", 0, 0, 0], ["In", "2a", 0.2035, 0, 0.6515], ["In", "2a", 0.7519, 0, 0.1602], ["Cr", "2a", 0.4782, 0, 0.3641], ["Cl", "2a", 0.197, 0, 1.0163], ["Cl", "2a", 0.7749, 0, 0.7218], ["Cl", "4b", 0.0437, 0.2609, 0.2131], ["Cl", "4b", 0.4451, 0.248, 0.5265]], "relaxed_in": "r²SCAN+U+rVV10 (U = 1 eV on Cr)", "starting_structure": "a calculated one from the Alexandria database"}, "ground_state": {"method": "r²SCAN+U+rVV10", "program": "our DFT code", "energy_above_hull_meV_per_atom": 38, "magnetic_order": "antiferromagnetic"}, "notes_on_the_results": {"notes": ["Part of In 5p lies far down, among the s bands, which pull its lower mark down to −15.9 eV, and can pull its centre too, which comes out at −5.57 eV, so neither is given as a value.", "The remaining notes are on the crystal's structure and ground state.", "The electrons with a U may settle in several states, and this is the lowest that a search found in this cell."]}, "run_times": {"this_property": ["Our DFT code, r²SCAN+U+rVV10 single point with density of states (20 atoms, 75 k-points, 500-point k-mesh for the density of states, spin-polarised): 3.1 min on 16 vCPUs (Intel Xeon)."]}}